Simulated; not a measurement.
{"formula": "C6H10BaNiO11", "space_group": "Cc", "property": "effective masses", "method": {"name": "r²SCAN+U+rVV10 without spin–orbit coupling or phonons, as the bare bands' conductivity masses, averaged over each edge's carriers at 300 K", "program": "The DFT code and BoltzTraP2 26.3.1"}, "notes": ["A carrier's mass is the harmonic mean over directions.", "The distance to the next band is the least at one k-point, among the states within 0.1 eV of the edge.", "A density-of-states mass is that of one band with both spins which would hold as many carriers.", "The moments are held in their order, which a real crystal may have lost at 300 K. Another order, even of nearly the same energy, can halve or double a heavy mass.", "Values are capped at 50 mₑ. A heavier mass is only rough, and the interpolation's noise can make it far too light.", "These masses can depend strongly on the U, and with the same U two codes differed by a quarter in one of our tests. Real carriers in such a crystal may hop as small polarons, which are left out.", "Coordinates of k are in the reciprocal axes of the conventional cell.", "The remaining notes are on the crystal's structure and ground state.", "In our tests on oxides of divalent Mn or Ni, the gap in r²SCAN with a U was mostly too narrow, by up to 1.8 eV.", "r²SCAN+U+rVV10 can choose the wrong magnetic order, or give one to a crystal that really has none."], "caution": "Some of these results are doubtful; see the notes after them.", "values": {"electron_mass_mₑ": 27, "electron_masses_by_direction_mₑ": {"at 19° from c": 18, "along b": 34, "at 19° from the normal to the bc plane": 36}, "electron_density_of_states_mass_mₑ": 8.4, "effective_density_of_conduction_states_at_300_K_per_cm3": 6.2e+20, "conduction_bottom_at": "zone-boundary point k = (0, 1, 0)", "distance_to_the_next_conduction_band_of_its_spin_eV": 0.0, "distance_to_the_conduction_bottom_of_the_other_spin_eV": 0.04, "hole_mass_mₑ": "over 50", "hole_masses_by_direction_mₑ": {"at 3° from c": 37, "along b": "over 50", "at 3° from the normal to the bc plane": "over 50"}, "hole_density_of_states_mass_mₑ": 16, "effective_density_of_valence_states_at_300_K_per_cm3": 1.7e+21, "valence_top_at": "zone-boundary point k = (0, 0, 0.5)", "distance_to_the_next_valence_band_of_its_spin_eV": 0.0, "distance_to_the_valence_top_of_the_other_spin_eV": 0.48}, "structure": {"cell": {"a": 11.979, "b": 13.852, "c": 7.086, "beta": 90.87}, "sites": [["Ba", "4a", 0.0009, 0.0872, 0.0023], ["Ni", "4a", 0.2395, 0.2536, 0.1347], ["H", "4a", 0.048, 0.3238, 0.211], ["H", "4a", 0.0678, 0.1557, 0.6008], ["H", "4a", 0.1187, 0.4316, 0.9056], ["H", "4a", 0.1226, 0.325, 0.392], ["H", "4a", 0.1584, 0.4442, 0.6654], ["H", "4a", 0.296, 0.1011, 0.9543], ["H", "4a", 0.3685, 0.0587, 0.5537], ["H", "4a", 0.3705, 0.1835, 0.8757], ["H", "4a", 0.4057, 0.0885, 0.3197], ["H", "4a", 0.445, 0.3803, 0.0756], ["C", "4a", 0.1385, 0.2972, 0.7628], ["C", "4a", 0.1705, 0.4021, 0.7935], ["C", "4a", 0.2326, 0.0744, 0.3555], ["C", "4a", 0.2907, 0.4109, 0.8629], ["C", "4a", 0.3472, 0.1045, 0.4334], ["C", "4a", 0.3657, 0.2097, 0.4832], ["O", "4a", 0.0201, 0.0985, 0.6201], ["O", "4a", 0.1201, 0.2686, 0.5981], ["O", "4a", 0.1219, 0.3434, 0.2568], ["O", "4a", 0.1324, 0.2419, 0.9058], ["O", "4a", 0.1745, 0.1334, 0.2585], ["O", "4a", 0.2027, 0.0103, 0.8886], ["O", "4a", 0.32, 0.3595, 0.0027], ["O", "4a", 0.3446, 0.1553, 0.9936], ["O", "4a", 0.3413, 0.2742, 0.3631], ["O", "4a", 0.3554, 0.4679, 0.7822], ["O", "4a", 0.4112, 0.2303, 0.6401]], "relaxed_in": "r²SCAN+U+rVV10 (U = 2.4 eV on Ni)", "starting_structure": "a measured one from the Crystallography Open Database"}, "ground_state": {"method": "r²SCAN+U+rVV10", "program": "dft", "energy_above_hull_meV_per_atom": 70, "magnetic_order": "ferromagnetic", "kind_of_order_is_decided_in_this_method": false}, "notes_on_the_results": {"notes": ["Holes, whose edge lies at the zone-boundary point k = (0, 0, 0.5): 36.7 mₑ at 3° from c, 200 along b and 370 at 3° from the normal to the bc plane, with a harmonic mean of 86. Their density-of-states mass, that of one band with both spins which would hold as many carriers as all their valleys do, is 16.4 mₑ. Two bands of one spin meet at the edge. The other spin's edge lies about 0.48 eV lower.", "The remaining notes are on the crystal's structure and ground state.", "The magnetic order is undecided, since the lowest states are too close to rank with confidence."], "on_the_method": {"known_error": "We have no test on magnets or on bands as narrow as its electrons' and holes', whose masses depend strongly on the functional and the U, and whose real carriers often hop as small polarons."}}, "run_times": {"this_property": ["r²SCAN+U+rVV10 single point with band energies, 6 runs (58 atoms, 64 k-points, spin-polarised): from 54 s (bands at 1 k-point) to 6.2 min (bands at 320 k-points) on 16 vCPUs, summing to 20 min.", "BoltzTraP2, band interpolation and Boltzmann transport (58 atoms, 14 bands, 210 irreducible k-points): 4 s on 4 vCPUs (AMD EPYC).", "Together these used 5.3 vCPU-hours."]}}